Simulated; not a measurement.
{"formula": "C8H5KO4", "space_group": "Pca2_1", "property": "one free layer's structure and bands, and the energy to peel it off the crystal", "method": {"name": "r²SCAN+rVV10, with HSE06 for the gap that is marked so", "program": "dft", "known_error": "In our tests its exfoliation energies lay within the wide scatter of measurements for three crystals and 35% under the one measurement for a fourth, the gaps of 11 monolayers were on average a fifth narrower than tunnelling spectra give on a substrate (which itself narrows them), and the ionisation energies of three dichalcogenides were within 0.15 eV of the usual values on a substrate, so that with the narrow gaps their affinities came out 0.4 to 0.6 eV too large, while wide-gap BN's ionisation energy was 1.5 eV too small. Those tests were all without HSE06."}, "notes": ["X lies along the layer's a, and Y along its b.", "The layer's values leave out spin–orbit coupling.", "The shortest contact between the crystal's layers is H–H.", "The layer was relaxed with about 14 Å of vacuum between its images, keeping its symmetry, and wasn't tested for distortions or unstable vibrations. Its cell is converged to about 0.3% by its stress, with any steps made between relaxations in fixed cells.", "The space group and the ground state are the bulk crystal's, as are the sizes of the errors in the later notes, though their warnings about the method hold for the layer too.", "The remaining notes are on the crystal's structure and ground state.", "The gap in r²SCAN+rVV10 is typically 20 to 30% too narrow, by our tests."], "caution": "Some of these results are doubtful; see the notes after them.", "values": {"exfoliation_energy_meV_per_Å2": 15.0, "exfoliation_energy_meV_per_atom": 13, "layer_band_gap_eV": 3.84, "layer_gap_is_direct": null, "layer_least_direct_gap_eV": 3.85, "layer_least_direct_gap_at": "Y", "layer_band_gap_hse06_eV": 4.82, "layer_ionisation_energy_eV": 5.65, "layer_electron_affinity_eV": 1.81, "layer_magnetic_order": "none", "layer_thickness_between_outermost_nuclei_Å": 14.14, "layer_strain_when_freed_percent": {"least": -2.1, "greatest": 0.8}, "layer_spacing_in_the_crystal_Å": 13.06, "shortest_contact_between_layers_Å": 2.33}, "structure": {"free_layer": {"layer_group_in_its_standard_setting": "pb2_1a", "cell": {"a": 6.202, "b": 9.572, "gamma": 90.0}, "columns": ["element", "x", "y", "height_Å"], "atoms": [["K", 0.4932, 0.0988, -0.45], ["K", 0.9932, 0.4012, -0.45], ["K", 0.4932, 0.5988, 0.45], ["K", 0.9932, 0.9012, 0.45], ["H", 0.1516, 0.4771, -7.069], ["H", 0.6516, 0.0229, -7.069], ["H", 0.3367, 0.2589, -6.359], ["H", 0.8367, 0.2411, -6.359], ["H", 0.1091, 0.672, -5.447], ["H", 0.6091, 0.828, -5.447], ["H", 0.4776, 0.2372, -4.064], ["H", 0.9776, 0.2628, -4.064], ["H", 0.2062, 0.8841, -2.794], ["H", 0.7062, 0.6159, -2.794], ["H", 0.2062, 0.3841, 2.794], ["H", 0.7062, 0.1159, 2.794], ["H", 0.4776, 0.7372, 4.064], ["H", 0.9776, 0.7628, 4.064], ["H", 0.1091, 0.172, 5.447], ["H", 0.6091, 0.328, 5.447], ["H", 0.3367, 0.7589, 6.359], ["H", 0.8367, 0.7411, 6.359], ["H", 0.1516, 0.9771, 7.069], ["H", 0.6516, 0.5229, 7.069], ["C", 0.2157, 0.4675, -6.065], ["C", 0.7157, 0.0325, -6.065], ["C", 0.3195, 0.3455, -5.669], ["C", 0.8195, 0.1545, -5.669], ["C", 0.1925, 0.577, -5.166], ["C", 0.6925, 0.923, -5.166], ["C", 0.3988, 0.3327, -4.376], ["C", 0.8988, 0.1673, -4.376], ["C", 0.2739, 0.5654, -3.871], ["C", 0.7739, 0.9346, -3.871], ["C", 0.3788, 0.4427, -3.475], ["C", 0.8788, 0.0573, -3.475], ["C", 0.2436, 0.6815, -2.9], ["C", 0.7436, 0.8185, -2.9], ["C", 0.4808, 0.4284, -2.116], ["C", 0.9808, 0.0716, -2.116], ["C", 0.4808, 0.9284, 2.116], ["C", 0.9808, 0.5716, 2.116], ["C", 0.2436, 0.1815, 2.9], ["C", 0.7436, 0.3185, 2.9], ["C", 0.3788, 0.9427, 3.475], ["C", 0.8788, 0.5573, 3.475], ["C", 0.2739, 0.0654, 3.871], ["C", 0.7739, 0.4346, 3.871], ["C", 0.3988, 0.8327, 4.376], ["C", 0.8988, 0.6673, 4.376], ["C", 0.1925, 0.077, 5.166], ["C", 0.6925, 0.4229, 5.166], ["C", 0.3195, 0.8455, 5.669], ["C", 0.8195, 0.6545, 5.669], ["C", 0.2157, 0.9675, 6.065], ["C", 0.7157, 0.5325, 6.065], ["O", 0.239, 0.8048, -3.468], ["O", 0.739, 0.6952, -3.468], ["O", 0.1528, 0.0027, -1.901], ["O", 0.6528, 0.4973, -1.901], ["O", 0.2242, 0.6611, -1.692], ["O", 0.7242, 0.8389, -1.692], ["O", 0.3954, 0.3488, -1.285], ["O", 0.8954, 0.1512, -1.285], ["O", 0.3954, 0.8488, 1.285], ["O", 0.8954, 0.6512, 1.285], ["O", 0.2242, 0.1611, 1.692], ["O", 0.7242, 0.3389, 1.692], ["O", 0.1528, 0.5027, 1.901], ["O", 0.6528, 0.9973, 1.901], ["O", 0.239, 0.3048, 3.468], ["O", 0.739, 0.1952, 3.468]], "relaxed_in": "r²SCAN+rVV10"}, "bulk_crystal": {"cell": {"a": 9.493, "b": 13.056, "c": 6.332}, "sites": [["K", "4a", 0.095, 0.0368, 0.0106], ["H", "4a", 0.0496, 0.5325, 0.1375], ["H", "4a", 0.1194, 0.7829, 0.2048], ["H", "4a", 0.1501, 0.5888, 0.5888], ["H", "4a", 0.2602, 0.4763, 0.3397], ["H", "4a", 0.2697, 0.3029, 0.492], ["C", "4a", 0.0534, 0.4565, 0.2065], ["C", "4a", 0.063, 0.2611, 0.387], ["C", "4a", 0.056, 0.7076, 0.7733], ["C", "4a", 0.059, 0.6104, 0.6815], ["C", "4a", 0.0712, 0.1589, 0.4957], ["C", "4a", 0.1711, 0.4252, 0.3204], ["C", "4a", 0.1767, 0.3276, 0.4071], ["C", "4a", 0.177, 0.7788, 0.7469], ["O", "4a", -0.0016, 0.8527, 0.1657], ["O", "4a", 0.1481, 0.0917, 0.4165], ["O", "4a", 0.1621, 0.8723, 0.7435], ["O", "4a", 0.2013, 0.7317, 0.2284]], "relaxed_in": "r²SCAN+rVV10", "starting_structure": "a measured one from the Crystallography Open Database"}}, "ground_state": {"method": "r²SCAN+rVV10", "program": "dft", "energy_above_hull_meV_per_atom": 163, "magnetic_order": "none"}, "notes_on_the_results": {"notes": ["The layer's gap comes out indirect, with its valence top at Γ and its conduction bottom at Y, but by under 0.1 eV, too little for the method to settle.", "In HSE06, by the DFT code, at the same positions and without spin–orbit coupling, the layer's gap is 4.82 eV, direct or nearly so. The crystal's gap in HSE06 is 4.68 eV."]}, "run_times": {"this_property": ["r²SCAN+rVV10 single point, 5 runs (72 atoms): from 20 s (12 k-points, cell with vacuum) to 33 s (36 k-points) on 16 vCPUs (AMD EPYC), summing to 2.2 min.", "r²SCAN+rVV10 relaxation in a fixed cell, 5 runs (72 atoms, 12 k-points, cell with vacuum): from 41 s (6 steps) to 80 s (15 steps) on 16 vCPUs (AMD EPYC), summing to 4.4 min.", "r²SCAN+rVV10 single point with band energies, 2 runs (72 atoms, 12 k-points, cell with vacuum): 71 s (bands at 24 k-points) and 1.7 min (bands at 37 k-points) on 16 vCPUs (AMD EPYC).", "HSE06 single point with band energies, 2 runs (72 atoms): 48 s (8 k-points, bands at 4 k-points) and 68 s (6 k-points, bands at 2 k-points, cell with vacuum) on 32 vCPUs (AMD EPYC).", "Together these used 3.6 vCPU-hours."]}}